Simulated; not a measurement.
{"material": "monolayer Bi₂Se₃ on Os(10-10)", "family": "contacts to monolayer semiconductors", "design": {"channel": "Bi2Se3", "contact": "Os", "face": "(10-10)"}, "system": "monolayer Bi₂Se₃ on Os(10-10)", "channel": "Bi₂Se₃", "contact": "Os", "contact_structure": "hcp", "contact_face": "(10-10)", "method": "One unstrained sheet on a slab of the contact, relaxed in r²SCAN+rVV10 by our DFT code, with 0.1 eV of Gaussian smearing, from a structure that the learned potential PET-MAD had chosen and relaxed. The Fermi level and the electrostatic potential are from r²SCAN+rVV10 single points in our DFT code. The work of separation is from r²SCAN+rVV10 single points on the whole and its two parts, in our DFT code. The free sheet's HSE06 band edges, from our DFT code, with spin–orbit shifts from HSE06 runs with and without the coupling in our DFT code, are placed by the electrostatic potential at the sheet's innermost atoms. The values are the cells' weighted mean. The check against measurements used spin–orbit shifts from r²SCAN+rVV10 in VASP, and wasn't repeated with the shifts that are used here.", "check_against_measurements": {"summary": "Against published spectra of 18 monolayers on clean conductors (such as those of Bruix et al.), hole barriers were 0.20 eV off (root mean square, and 0.64 at worst), and the change from one channel to another 0.13 eV off, while three monolayer transistors' electron barriers (Xing et al. and Liu et al.) were 0.16 to 0.63 eV under the calculated ones. The change from one contact to another is much less sure: in those spectra it was 0.23 eV off, no better than predicting no change (0.20), and in devices, mostly of thicker flakes that were calculated as one sheet, it was 0.34 eV off against 0.42, a gain that rests on one laboratory's series, with only 5 of 14 large calculated changes measured at half their size or more. One more measured contact gave no result, as its relaxation didn't settle. A later comparison, with one spectrum each of MoSSe, WSSe, PtTe₂, phosphorene, arsenene and PbI₂ (such as that of Sakano et al.), was worse: their hole barriers were 0.38 eV off (0.73 for phosphorene), and a change of channel 0.41 eV, against 0.73 for predicting none. Beyond those, only the dichalcogenides of Mo and W, PtSe₂, InSe and GaSe were compared. The other properties, the metallic compounds and most of the other contacts weren't.", "properties": {"electron barrier": {"bar": "missed, with an error of 0.23 eV in a change of contact in spectra, against 0.20 for predicting no change, though it met the bar in devices and, over all the spectra, for a change of channel", "least_change_taken_as_resolved": "0.45 eV"}, "hole barrier": {"bar": "missed, with an error of 0.23 eV in a change of contact in spectra, against 0.20 for predicting no change, though it met the bar in devices and, over all the spectra, for a change of channel", "least_change_taken_as_resolved": "0.45 eV"}}, "failed": {"a barrier's change between two contacts, against spectra": "an error in a change of 0.23 eV, against a bar of 0.40 and 0.20 for predicting no change, though it beat that against devices"}}, "limits": "This is an ideal, clean and static contact to an undoped sheet, unlike a metal that is evaporated straight onto one. The free sheet's edges are moved rigidly, which leaves out the contact's screening of the gap and the mixing of their states. Barriers read from transistors can be far lower. Only pure Fe, Co and Ni have spin, and no charge density wave is looked for, though a contact's free top layer can relax into one. The sheet can shift one thin slab's work function by up to about 0.3 eV.", "caution": "Some of these results are doubtful; see the notes after them.", "definitions": "The electron barrier is the sheet's conduction edge less the Fermi level, and the hole barrier the Fermi level less its valence edge. The spacing is between the two facing planes of atoms. The work of separation parts the two without letting either relax.", "free_sheet": {"structure": "quintuple layer", "lattice_A": [4.129, 4.129], "ionisation_energy_eV": 6.283, "electron_affinity_eV": 5.511}, "values": {"electron_barrier_eV": -0.483, "hole_barrier_eV": 1.255, "work_function_of_slab_underside_eV": 5.174, "vacuum_level_change_on_adding_sheet_eV": -0.052, "rigid_work_of_separation_J_per_m2": 3.413, "spacing_between_outer_planes_A": 2.017}, "cells": [{"contact_thickness": "8 planes", "contact_strains": [0.0336, -0.0286], "area_A2": 118.14, "weight": 0.5, "values": {"electron_barrier_eV": -0.49, "hole_barrier_eV": 1.262, "work_function_of_slab_underside_eV": 5.187, "vacuum_level_change_on_adding_sheet_eV": -0.074, "rigid_work_of_separation_J_per_m2": 3.443, "spacing_between_outer_planes_A": 2.022}, "largest_force_eV_per_A": 0.039, "structure_from_learned_potential": {"cell_A": [[0.0, 7.152, 0.0], [-16.518, 0.0, 0.0], [0.0, 0.0, 31.728]], "symbols": ["Bi", "Bi", "Se", "Se", "Se", "Bi", "Bi", "Se", "Se", "Se", "Bi", "Bi", "Se", "Se", "Se", "Bi", "Bi", "Se", "Se", "Se", "Bi", "Bi", "Se", "Se", "Se", "Bi", "Bi", "Se", "Se", "Se", "Bi", "Bi", "Se", "Se", "Se", "Bi", "Bi", "Se", "Se", "Se", "Os", "Os", "Os", "Os", "Os", "Os", "Os", "Os", "Os", "Os", "Os", "Os", "Os", "Os", "Os", "Os", "Os", "Os", "Os", "Os", "Os", "Os", "Os", "Os", "Os", "Os", "Os", "Os", "Os", "Os", "Os", "Os", "Os", "Os", "Os", "Os", "Os", "Os", "Os", "Os", "Os", "Os", "Os", "Os", "Os", "Os", "Os", "Os", "Os", "Os", "Os", "Os", "Os", "Os", "Os", "Os", "Os", "Os", "Os", "Os", "Os", "Os", "Os", "Os", "Os", "Os", "Os", "Os", "Os", "Os", "Os", "Os", "Os", "Os", "Os", "Os", "Os", "Os", "Os", "Os"], "positions_A": [[-28.046, 4.111, 22.826], [-26.007, 5.796, 18.502], [-28.32, 6.45, 20.919], [-27.811, 4.503, 16.267], [-25.718, 5.469, 23.963], [-30.066, 7.518, 23.06], [-28.902, 9.923, 18.879], [-30.221, 9.904, 21.337], [-29.716, 7.872, 16.067], [-27.745, 8.777, 24.3], [-23.849, 4.26, 22.354], [-21.314, 5.36, 18.432], [-23.854, 6.701, 20.101], [-23.995, 4.627, 16.83], [-21.91, 5.558, 24.099], [-25.995, 7.832, 22.403], [-23.836, 9.187, 18.666], [-25.806, 10.306, 20.417], [-26.184, 8.303, 17.179], [-23.906, 9.072, 23.868], [-19.706, 4.101, 22.806], [-16.385, 4.911, 18.991], [-19.651, 6.463, 20.372], [-19.203, 4.064, 16.835], [-17.92, 5.088, 24.682], [-21.776, 7.785, 22.506], [-19.269, 8.79, 18.851], [-21.463, 10.131, 20.295], [-21.429, 7.914, 17.152], [-20.135, 9.011, 24.327], [-15.733, 3.99, 23.254], [-13.379, 5.679, 18.706], [-15.76, 6.304, 21.44], [-15.14, 4.039, 16.262], [-13.346, 5.062, 24.623], [-17.693, 7.593, 23.108], [-15.307, 8.975, 19.021], [-17.621, 9.905, 21.264], [-16.937, 7.354, 17.17], [-15.767, 8.58, 24.728], [-1.718, 5.02, 14.705], [-6.606, 5.709, 14.698], [-3.317, 2.888, 14.707], [-0.092, 0.059, 14.765], [-11.546, 6.442, 14.701], [-8.194, 3.549, 14.695], [-4.943, 0.705, 14.722], [-13.22, 4.294, 14.708], [-9.808, 1.351, 14.741], [-14.881, 2.133, 14.704], [-15.732, 4.652, 13.96], [-4.15, 5.379, 13.953], [-0.854, 2.486, 13.944], [-14.09, 6.801, 13.966], [-9.061, 6.096, 13.936], [-5.76, 3.212, 13.959], [-2.497, 0.362, 13.959], [-10.702, 3.932, 13.958], [-7.404, 1.076, 13.964], [-12.342, 1.781, 13.959], [-0.826, 6.08, 12.418], [-5.781, 6.795, 12.418], [-2.478, 3.934, 12.418], [-15.692, 1.073, 12.418], [-10.737, 0.358, 12.418], [-7.433, 4.649, 12.418], [-4.13, 1.788, 12.418], [-12.388, 5.364, 12.418], [-9.085, 2.503, 12.418], [-14.04, 3.219, 12.418], [-14.866, 5.722, 11.627], [-3.304, 6.437, 11.627], [-16.518, 3.576, 11.627], [-13.214, 0.715, 11.627], [-8.259, 0.0, 11.627], [-4.955, 4.292, 11.627], [-1.652, 1.43, 11.627], [-9.911, 5.007, 11.627], [-6.607, 2.146, 11.627], [-11.562, 2.861, 11.627], [0.0, 7.152, 10.009], [-4.955, 0.715, 10.009], [-1.652, 5.007, 10.009], [-14.866, 2.146, 10.009], [-9.911, 1.43, 10.009], [-6.607, 5.722, 10.009], [-3.304, 2.861, 10.009], [-11.562, 6.437, 10.009], [-8.259, 3.576, 10.009], [-13.214, 4.292, 10.009], [-14.04, 6.795, 9.22], [-2.478, 0.358, 9.22], [-15.692, 4.649, 9.22], [-12.388, 1.788, 9.22], [-7.433, 1.073, 9.22], [-4.13, 5.364, 9.22], [-0.826, 2.503, 9.22], [-9.085, 6.08, 9.22], [-5.781, 3.219, 9.22], [-10.737, 3.934, 9.22], [-15.692, 1.073, 7.665], [-4.13, 1.788, 7.665], [-0.826, 6.08, 7.665], [-14.04, 3.219, 7.665], [-9.085, 2.503, 7.665], [-5.781, 6.795, 7.665], [-2.478, 3.934, 7.665], [-10.737, 0.358, 7.665], [-7.433, 4.649, 7.665], [-12.388, 5.364, 7.665], [-13.214, 0.715, 7.0], [-1.652, 1.43, 7.0], [-14.866, 5.722, 7.0], [-11.562, 2.861, 7.0], [-6.607, 2.146, 7.0], [-3.304, 6.437, 7.0], [-16.518, 3.576, 7.0], [-8.259, 0.0, 7.0], [-4.955, 4.292, 7.0], [-9.911, 5.007, 7.0]]}, "structure_after_dft": {"cell_A": [[0.0, 7.152, 0.0], [-16.518, 0.0, 0.0], [0.0, 0.0, 31.728]], "symbols": ["Bi", "Bi", "Se", "Se", "Se", "Bi", "Bi", "Se", "Se", "Se", "Bi", "Bi", "Se", "Se", "Se", "Bi", "Bi", "Se", "Se", "Se", "Bi", "Bi", "Se", "Se", "Se", "Bi", "Bi", "Se", "Se", "Se", "Bi", "Bi", "Se", "Se", "Se", "Bi", "Bi", "Se", "Se", "Se", "Os", "Os", "Os", "Os", "Os", "Os", "Os", "Os", "Os", "Os", "Os", "Os", "Os", "Os", "Os", "Os", "Os", "Os", "Os", "Os", "Os", "Os", "Os", "Os", "Os", "Os", "Os", "Os", "Os", "Os", "Os", "Os", "Os", "Os", "Os", "Os", "Os", "Os", "Os", "Os", "Os", "Os", "Os", "Os", "Os", "Os", "Os", "Os", "Os", "Os", "Os", "Os", "Os", "Os", "Os", "Os", "Os", "Os", "Os", "Os", "Os", "Os", "Os", "Os", "Os", "Os", "Os", "Os", "Os", "Os", "Os", "Os", "Os", "Os", "Os", "Os", "Os", "Os", "Os", "Os"], "positions_A": [[-28.051, 4.197, 22.715], [-26.116, 5.95, 18.512], [-28.387, 6.564, 20.747], [-27.839, 4.491, 16.32], [-25.783, 5.532, 23.85], [-30.063, 7.567, 23.02], [-28.955, 9.814, 18.919], [-30.32, 9.936, 21.331], [-29.723, 7.841, 16.111], [-27.718, 8.915, 24.208], [-23.83, 4.314, 22.179], [-21.272, 5.312, 18.329], [-23.921, 6.798, 20.03], [-24.088, 4.723, 16.837], [-21.965, 5.624, 23.956], [-26.013, 7.873, 22.323], [-23.859, 9.306, 18.615], [-25.855, 10.401, 20.279], [-26.266, 8.438, 17.196], [-23.887, 9.11, 23.698], [-19.748, 4.189, 22.696], [-16.547, 4.523, 19.096], [-19.592, 6.46, 20.247], [-19.1, 4.026, 16.837], [-17.962, 5.177, 24.634], [-21.746, 7.862, 22.345], [-19.005, 8.6, 18.516], [-21.614, 10.251, 20.329], [-21.396, 7.926, 17.168], [-20.164, 9.094, 24.204], [-15.736, 4.066, 23.255], [-13.544, 5.505, 18.655], [-15.733, 6.352, 21.441], [-15.139, 4.024, 16.303], [-13.3, 5.113, 24.582], [-17.605, 7.616, 23.116], [-15.358, 8.773, 19.04], [-17.593, 10.006, 21.272], [-16.941, 7.141, 17.165], [-15.693, 8.64, 24.736], [-1.723, 5.009, 14.689], [-6.606, 5.711, 14.7], [-3.3, 2.881, 14.699], [-0.082, 0.044, 14.743], [-11.547, 6.43, 14.727], [-8.191, 3.578, 14.698], [-4.951, 0.722, 14.732], [-13.217, 4.291, 14.725], [-9.83, 1.382, 14.757], [-14.864, 2.128, 14.725], [-15.719, 4.648, 13.987], [-4.162, 5.38, 13.974], [-0.84, 2.477, 13.97], [-14.071, 6.804, 13.972], [-9.073, 6.105, 13.961], [-5.759, 3.21, 13.978], [-2.499, 0.358, 13.982], [-10.71, 3.927, 13.983], [-7.418, 1.078, 13.982], [-12.347, 1.772, 13.97], [-0.826, 6.08, 12.444], [-5.781, 6.795, 12.444], [-2.478, 3.934, 12.444], [-15.692, 1.073, 12.444], [-10.737, 0.358, 12.444], [-7.433, 4.649, 12.444], [-4.13, 1.788, 12.444], [-12.388, 5.364, 12.444], [-9.085, 2.503, 12.444], [-14.04, 3.219, 12.444], [-14.866, 5.722, 11.661], [-3.304, 6.437, 11.661], [-16.518, 3.576, 11.661], [-13.214, 0.715, 11.661], [-8.259, 0.0, 11.661], [-4.955, 4.292, 11.661], [-1.652, 1.43, 11.661], [-9.911, 5.007, 11.661], [-6.607, 2.146, 11.661], [-11.562, 2.861, 11.661], [0.0, 7.152, 10.035], [-4.955, 0.715, 10.035], [-1.652, 5.007, 10.035], [-14.866, 2.146, 10.035], [-9.911, 1.43, 10.035], [-6.607, 5.722, 10.035], [-3.304, 2.861, 10.035], [-11.562, 6.437, 10.035], [-8.259, 3.576, 10.035], [-13.214, 4.292, 10.035], [-14.04, 6.795, 9.254], [-2.478, 0.358, 9.254], [-15.692, 4.649, 9.254], [-12.388, 1.788, 9.254], [-7.433, 1.073, 9.254], [-4.13, 5.364, 9.254], [-0.826, 2.503, 9.254], [-9.085, 6.08, 9.254], [-5.781, 3.219, 9.254], [-10.737, 3.934, 9.254], [-15.692, 1.073, 7.69], [-4.13, 1.788, 7.69], [-0.826, 6.08, 7.69], [-14.04, 3.219, 7.69], [-9.085, 2.503, 7.69], [-5.781, 6.795, 7.69], [-2.478, 3.934, 7.69], [-10.737, 0.358, 7.69], [-7.433, 4.649, 7.69], [-12.388, 5.364, 7.69], [-13.214, 0.715, 7.032], [-1.652, 1.43, 7.032], [-14.866, 5.722, 7.032], [-11.562, 2.861, 7.032], [-6.607, 2.146, 7.032], [-3.304, 6.437, 7.032], [-16.518, 3.576, 7.032], [-8.259, 0.0, 7.032], [-4.955, 4.292, 7.032], [-9.911, 5.007, 7.032]]}}, {"contact_thickness": "10 planes", "contact_strains": [0.0336, -0.0286], "area_A2": 118.14, "weight": 0.5, "values": {"electron_barrier_eV": -0.476, "hole_barrier_eV": 1.248, "work_function_of_slab_underside_eV": 5.162, "vacuum_level_change_on_adding_sheet_eV": -0.031, "rigid_work_of_separation_J_per_m2": 3.382, "spacing_between_outer_planes_A": 2.011}, "largest_force_eV_per_A": 0.037, "structure_from_learned_potential": {"cell_A": [[0.0, 7.152, 0.0], [-16.518, 0.0, 0.0], [0.0, 0.0, 34.1]], "symbols": ["Bi", "Bi", "Se", "Se", "Se", "Bi", "Bi", "Se", "Se", "Se", "Bi", "Bi", "Se", "Se", "Se", "Bi", "Bi", "Se", "Se", "Se", "Bi", "Bi", "Se", "Se", "Se", "Bi", "Bi", "Se", "Se", "Se", "Bi", "Bi", "Se", "Se", "Se", "Bi", "Bi", "Se", "Se", "Se", "Os", "Os", "Os", "Os", "Os", "Os", "Os", "Os", "Os", "Os", "Os", "Os", "Os", "Os", "Os", "Os", "Os", "Os", "Os", "Os", "Os", "Os", "Os", "Os", "Os", "Os", "Os", "Os", "Os", "Os", "Os", "Os", "Os", "Os", "Os", "Os", "Os", "Os", "Os", "Os", "Os", "Os", "Os", "Os", "Os", "Os", "Os", "Os", "Os", "Os", "Os", "Os", "Os", "Os", "Os", "Os", "Os", "Os", "Os", "Os", "Os", "Os", "Os", "Os", "Os", "Os", "Os", "Os", "Os", "Os", "Os", "Os", "Os", "Os", "Os", "Os", "Os", "Os", "Os", "Os", "Os", "Os", "Os", "Os", "Os", "Os", "Os", "Os", "Os", "Os", "Os", "Os", "Os", "Os", "Os", "Os", "Os", "Os", "Os", "Os"], "positions_A": [[-28.048, 4.121, 25.2], [-26.009, 5.797, 20.879], [-28.321, 6.462, 23.29], [-27.812, 4.504, 18.642], [-25.721, 5.476, 26.34], [-30.07, 7.527, 25.433], [-28.901, 9.922, 21.257], [-30.225, 9.912, 23.712], [-29.711, 7.874, 18.443], [-27.748, 8.786, 26.674], [-23.853, 4.268, 24.729], [-21.318, 5.366, 20.806], [-23.855, 6.706, 22.476], [-23.993, 4.628, 19.207], [-21.913, 5.565, 26.473], [-25.998, 7.84, 24.779], [-23.838, 9.19, 21.04], [-25.809, 10.31, 22.793], [-26.184, 8.303, 19.556], [-23.909, 9.081, 26.244], [-19.708, 4.109, 25.176], [-16.386, 4.912, 21.365], [-19.654, 6.47, 22.75], [-19.205, 4.068, 19.211], [-17.923, 5.099, 27.055], [-21.778, 7.792, 24.881], [-19.269, 8.797, 21.23], [-21.465, 10.138, 22.668], [-21.429, 7.921, 19.529], [-20.135, 9.019, 26.7], [-15.735, 4.001, 25.629], [-13.378, 5.677, 21.08], [-15.761, 6.316, 23.812], [-15.144, 4.038, 18.636], [-13.348, 5.07, 26.998], [-17.696, 7.601, 25.48], [-15.307, 8.974, 21.394], [-17.623, 9.914, 23.636], [-16.935, 7.353, 19.546], [-15.769, 8.591, 27.1], [-1.719, 5.021, 17.082], [-6.605, 5.708, 17.075], [-3.315, 2.888, 17.084], [-0.093, 0.06, 17.14], [-11.547, 6.442, 17.076], [-8.193, 3.548, 17.072], [-4.944, 0.707, 17.099], [-13.221, 4.295, 17.084], [-9.807, 1.35, 17.117], [-14.88, 2.132, 17.08], [-15.734, 4.652, 16.334], [-4.149, 5.379, 16.328], [-0.853, 2.486, 16.319], [-14.091, 6.8, 16.342], [-9.061, 6.095, 16.311], [-5.758, 3.212, 16.334], [-2.498, 0.362, 16.334], [-10.702, 3.932, 16.334], [-7.404, 1.077, 16.339], [-12.341, 1.782, 16.334], [-0.826, 6.08, 14.796], [-5.781, 6.795, 14.796], [-2.478, 3.934, 14.796], [-15.692, 1.073, 14.796], [-10.737, 0.358, 14.796], [-7.433, 4.649, 14.796], [-4.13, 1.788, 14.796], [-12.388, 5.364, 14.796], [-9.085, 2.503, 14.796], [-14.04, 3.219, 14.796], [-14.866, 5.722, 13.995], [-3.304, 6.437, 13.995], [-16.518, 3.576, 13.995], [-13.214, 0.715, 13.995], [-8.259, 0.0, 13.995], [-4.955, 4.292, 13.995], [-1.652, 1.43, 13.995], [-9.911, 5.007, 13.995], [-6.607, 2.146, 13.995], [-11.562, 2.861, 13.995], [0.0, 7.152, 12.4], [-4.955, 0.715, 12.4], [-1.652, 5.007, 12.4], [-14.866, 2.146, 12.4], [-9.911, 1.43, 12.4], [-6.607, 5.722, 12.4], [-3.304, 2.861, 12.4], [-11.562, 6.437, 12.4], [-8.259, 3.576, 12.4], [-13.214, 4.292, 12.4], [-14.04, 6.795, 11.612], [-2.478, 0.358, 11.612], [-15.692, 4.649, 11.612], [-12.388, 1.788, 11.612], [-7.433, 1.073, 11.612], [-4.13, 5.364, 11.612], [-0.826, 2.503, 11.612], [-9.085, 6.08, 11.612], [-5.781, 3.219, 11.612], [-10.737, 3.934, 11.612], [-15.692, 1.073, 10.016], [-4.13, 1.788, 10.016], [-0.826, 6.08, 10.016], [-14.04, 3.219, 10.016], [-9.085, 2.503, 10.016], [-5.781, 6.795, 10.016], [-2.478, 3.934, 10.016], [-10.737, 0.358, 10.016], [-7.433, 4.649, 10.016], [-12.388, 5.364, 10.016], [-13.214, 0.715, 9.222], [-1.652, 1.43, 9.222], [-14.866, 5.722, 9.222], [-11.562, 2.861, 9.222], [-6.607, 2.146, 9.222], [-3.304, 6.437, 9.222], [-16.518, 3.576, 9.222], [-8.259, 0.0, 9.222], [-4.955, 4.292, 9.222], [-9.911, 5.007, 9.222], [-14.866, 2.146, 7.665], [-3.304, 2.861, 7.665], [0.0, 7.152, 7.665], [-13.214, 4.292, 7.665], [-8.259, 3.576, 7.665], [-4.955, 0.715, 7.665], [-1.652, 5.007, 7.665], [-9.911, 1.43, 7.665], [-6.607, 5.722, 7.665], [-11.562, 6.437, 7.665], [-12.388, 1.788, 7.0], [-0.826, 2.503, 7.0], [-14.04, 6.795, 7.0], [-10.737, 3.934, 7.0], [-5.781, 3.219, 7.0], [-2.478, 0.358, 7.0], [-15.692, 4.649, 7.0], [-7.433, 1.073, 7.0], [-4.13, 5.364, 7.0], [-9.085, 6.08, 7.0]]}, "structure_after_dft": {"cell_A": [[0.0, 7.152, 0.0], [-16.518, 0.0, 0.0], [0.0, 0.0, 34.1]], "symbols": ["Bi", "Bi", "Se", "Se", "Se", "Bi", "Bi", "Se", "Se", "Se", "Bi", "Bi", "Se", "Se", "Se", "Bi", "Bi", "Se", "Se", "Se", "Bi", "Bi", "Se", "Se", "Se", "Bi", "Bi", "Se", "Se", "Se", "Bi", "Bi", "Se", "Se", "Se", "Bi", "Bi", "Se", "Se", "Se", "Os", "Os", "Os", "Os", "Os", "Os", "Os", "Os", "Os", "Os", "Os", "Os", "Os", "Os", "Os", "Os", "Os", "Os", "Os", "Os", "Os", "Os", "Os", "Os", "Os", "Os", "Os", "Os", "Os", "Os", "Os", "Os", "Os", "Os", "Os", "Os", "Os", "Os", "Os", "Os", "Os", "Os", "Os", "Os", "Os", "Os", "Os", "Os", "Os", "Os", "Os", "Os", "Os", "Os", "Os", "Os", "Os", "Os", "Os", "Os", "Os", "Os", "Os", "Os", "Os", "Os", "Os", "Os", "Os", "Os", "Os", "Os", "Os", "Os", "Os", "Os", "Os", "Os", "Os", "Os", "Os", "Os", "Os", "Os", "Os", "Os", "Os", "Os", "Os", "Os", "Os", "Os", "Os", "Os", "Os", "Os", "Os", "Os", "Os", "Os"], "positions_A": [[-28.077, 4.214, 25.075], [-26.156, 5.948, 20.898], [-28.405, 6.587, 23.104], [-27.833, 4.498, 18.683], [-25.806, 5.553, 26.216], [-30.088, 7.587, 25.37], [-28.987, 9.824, 21.265], [-30.336, 9.957, 23.682], [-29.729, 7.835, 18.49], [-27.746, 8.936, 26.568], [-23.86, 4.334, 24.551], [-21.34, 5.365, 20.708], [-23.947, 6.821, 22.39], [-24.111, 4.747, 19.196], [-21.988, 5.641, 26.31], [-26.039, 7.894, 24.686], [-23.894, 9.326, 20.97], [-25.897, 10.415, 22.645], [-26.264, 8.422, 19.554], [-23.911, 9.132, 26.064], [-19.777, 4.215, 25.044], [-16.588, 4.542, 21.425], [-19.623, 6.502, 22.613], [-19.172, 4.062, 19.187], [-17.983, 5.208, 26.981], [-21.772, 7.886, 24.696], [-19.06, 8.657, 20.891], [-21.627, 10.27, 22.692], [-21.438, 7.96, 19.529], [-20.18, 9.116, 26.551], [-15.759, 4.092, 25.607], [-13.572, 5.521, 21.008], [-15.752, 6.372, 23.779], [-15.156, 4.025, 18.659], [-13.326, 5.138, 26.939], [-17.629, 7.635, 25.454], [-15.392, 8.782, 21.386], [-17.612, 10.036, 23.623], [-16.996, 7.165, 19.517], [-15.722, 8.664, 27.078], [-1.716, 5.002, 17.068], [-6.6, 5.711, 17.076], [-3.3, 2.872, 17.074], [-0.08, 0.041, 17.109], [-11.557, 6.437, 17.095], [-8.186, 3.571, 17.073], [-4.952, 0.72, 17.098], [-13.218, 4.289, 17.092], [-9.834, 1.386, 17.125], [-14.855, 2.122, 17.092], [-15.726, 4.653, 16.348], [-4.162, 5.385, 16.338], [-0.846, 2.478, 16.335], [-14.073, 6.804, 16.337], [-9.069, 6.107, 16.326], [-5.761, 3.212, 16.342], [-2.5, 0.359, 16.342], [-10.704, 3.925, 16.349], [-7.418, 1.079, 16.339], [-12.346, 1.773, 16.336], [-0.826, 6.08, 14.808], [-5.781, 6.795, 14.808], [-2.478, 3.934, 14.808], [-15.692, 1.073, 14.808], [-10.737, 0.358, 14.808], [-7.433, 4.649, 14.808], [-4.13, 1.788, 14.808], [-12.388, 5.364, 14.808], [-9.085, 2.503, 14.808], [-14.04, 3.219, 14.808], [-14.866, 5.722, 14.021], [-3.304, 6.437, 14.021], [-16.518, 3.576, 14.021], [-13.214, 0.715, 14.021], [-8.259, 0.0, 14.021], [-4.955, 4.292, 14.021], [-1.652, 1.43, 14.021], [-9.911, 5.007, 14.021], [-6.607, 2.146, 14.021], [-11.562, 2.861, 14.021], [0.0, 7.152, 12.429], [-4.955, 0.715, 12.429], [-1.652, 5.007, 12.429], [-14.866, 2.146, 12.429], [-9.911, 1.43, 12.429], [-6.607, 5.722, 12.429], [-3.304, 2.861, 12.429], [-11.562, 6.437, 12.429], [-8.259, 3.576, 12.429], [-13.214, 4.292, 12.429], [-14.04, 6.795, 11.641], [-2.478, 0.358, 11.641], [-15.692, 4.649, 11.641], [-12.388, 1.788, 11.641], [-7.433, 1.073, 11.641], [-4.13, 5.364, 11.641], [-0.826, 2.503, 11.641], [-9.085, 6.08, 11.641], [-5.781, 3.219, 11.641], [-10.737, 3.934, 11.641], [-15.692, 1.073, 10.058], [-4.13, 1.788, 10.058], [-0.826, 6.08, 10.058], [-14.04, 3.219, 10.058], [-9.085, 2.503, 10.058], [-5.781, 6.795, 10.058], [-2.478, 3.934, 10.058], [-10.737, 0.358, 10.058], [-7.433, 4.649, 10.058], [-12.388, 5.364, 10.058], [-13.214, 0.715, 9.27], [-1.652, 1.43, 9.27], [-14.866, 5.722, 9.27], [-11.562, 2.861, 9.27], [-6.607, 2.146, 9.27], [-3.304, 6.437, 9.27], [-16.518, 3.576, 9.27], [-8.259, 0.0, 9.27], [-4.955, 4.292, 9.27], [-9.911, 5.007, 9.27], [-14.866, 2.146, 7.7], [-3.304, 2.861, 7.7], [0.0, 7.152, 7.7], [-13.214, 4.292, 7.7], [-8.259, 3.576, 7.7], [-4.955, 0.715, 7.7], [-1.652, 5.007, 7.7], [-9.911, 1.43, 7.7], [-6.607, 5.722, 7.7], [-11.562, 6.437, 7.7], [-12.388, 1.788, 7.04], [-0.826, 2.503, 7.04], [-14.04, 6.795, 7.04], [-10.737, 3.934, 7.04], [-5.781, 3.219, 7.04], [-2.478, 0.358, 7.04], [-15.692, 4.649, 7.04], [-7.433, 1.073, 7.04], [-4.13, 5.364, 7.04], [-9.085, 6.08, 7.04]]}}], "notes_on_the_results": {"notes": ["in the first cell, the atoms of the sheet's lowest plane lie from 1.39 to 2.48 Å over the contact's top plane, and the barriers are means over places that differ by up to 0.41 eV", "in the second cell, the atoms of the sheet's lowest plane lie from 1.40 to 2.46 Å over the contact's top plane, and the barriers are means over places that differ by up to 0.44 eV", "in the slab's own method the sheet's conduction edge lies at +0.02 eV from the Fermi level, so with 0.1 eV of smearing electrons enter that band and hold the Fermi level there; the electron barrier uses HSE06's edge with its spin–orbit shift, which lies at −0.51 eV from that one", "a negative electron barrier means that there is none, and its size is overstated, by up to 0.51 eV, since in the slab's own method, which has no spin–orbit coupling, that band begins to fill so much later", "a bond in the sheet has changed by over 10%, so the barriers only say where the free sheet's edges would lie"]}, "run_times": ["starting structure from the learned potential PET-MAD, 2 runs (120 to 140 atoms): 178 to 234 s each on 16 vCPUs (AMD EPYC).", "r²SCAN+rVV10 relaxation in our DFT code, 2 runs (120 to 140 atoms): 1,461 to 1,739 s each on 60 vCPUs (AMD EPYC).", "r²SCAN+rVV10 single point in our DFT code, 2 runs (120 to 140 atoms): 206 to 298 s each on 60 vCPUs (AMD EPYC).", "r²SCAN+rVV10 single points on the whole and its two parts in our DFT code, 2 runs (120 to 140 atoms): 404 to 430 s each on 60 vCPUs (AMD EPYC).", "HSE06 run on the free sheet of Bi₂Se₃ for its spin–orbit shifts, without the coupling, started from r²SCAN, in our DFT code (5 atoms): 58 s on 16 vCPUs (Intel Xeon).", "HSE06 run on the free sheet of Bi₂Se₃ for its spin–orbit shifts, with the coupling, started from r²SCAN, in our DFT code (5 atoms): 725 s on 16 vCPUs (Intel Xeon)."]}